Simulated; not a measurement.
{"formula": "SrRh2O4", "space_group": "Pmmn", "property": "electric field gradients and quadrupole couplings", "method": {"name": "r²SCAN", "program": "dft", "known_error": "In our tests on 74 crystals, 83 quadrupole couplings of various elements lay typically 10% from the measured ones, and within 25% four times in five, though small ones can be far off."}, "notes": ["The gradients are for atoms at rest. Vzz is the tensor's principal value of largest size. A coupling is the size of eQVzz/h, for the isotope's tabulated quadrupole moment Q (Stone, IAEA, INDC(NDS)-0833, 2021). A site's number counts its element's sites in the structure's order.", "The remaining notes are on the crystal's structure and ground state.", "In our tests on compounds of Rh, Ir, Pd, Pt or Au with oxygen or a halogen, the gap in r²SCAN was typically 30 to 50% narrower than HSE06's, which may itself be too wide."], "caution": "The crystal's structure or ground state is in some doubt; see the notes after the results.", "structure": {"origin_choice": 2, "cell": {"a": 6.176, "b": 11.326, "c": 5.357}, "sites": [["Sr", "2a", 0.25, 0.25, 0.1433], ["Sr", "2b", 0.25, 0.75, 0.463], ["Rh", "4c", 0, 0, 0], ["Rh", "4e", 0.25, 0.0055, 0.502], ["O", "4e", 0.25, 0.0923, 0.8355], ["O", "4e", 0.25, 0.5861, 0.1706], ["O", "8g", 0.0039, 0.5939, 0.6658]], "relaxed_in": "r²SCAN", "starting_structure": "a calculated one from the Materials Project"}, "values": {"sites": {"Sr1": {"Vzz_1e21_V_per_m2": -8.71, "asymmetry": 0.64, "isotope": "87Sr", "quadrupole_coupling_size_MHz": 64.3, "highest_NQR_line_MHz": 10.3}, "Sr2": {"Vzz_1e21_V_per_m2": -12.4, "asymmetry": 0.59, "isotope": "87Sr", "quadrupole_coupling_size_MHz": 91.6, "highest_NQR_line_MHz": 14.8}, "Rh1": {"Vzz_1e21_V_per_m2": 4.6, "asymmetry": 0.72}, "Rh2": {"Vzz_1e21_V_per_m2": -4.72, "asymmetry": 0.37}, "O1": {"Vzz_1e21_V_per_m2": -4.39, "asymmetry": 0.07, "Vzz_axis": "at 57° to its shortest bond (to Rh)", "isotope": "17O", "quadrupole_coupling_size_MHz": 2.72, "highest_NQR_line_MHz": 0.814}, "O2": {"Vzz_1e21_V_per_m2": -4.48, "asymmetry": 0.19, "Vzz_axis": "at 57° to its shortest bond (to Rh)", "isotope": "17O", "quadrupole_coupling_size_MHz": 2.78, "highest_NQR_line_MHz": 0.827}, "O3": {"Vzz_1e21_V_per_m2": -3.02, "asymmetry": 0.34, "Vzz_axis": "at 58° to its shortest bond (to Rh)", "isotope": "17O", "quadrupole_coupling_size_MHz": 1.87, "highest_NQR_line_MHz": 0.548}}}, "ground_state": {"method": "r²SCAN", "program": "dft", "energy_above_hull_meV_per_atom": 5, "magnetic_order": "none"}, "notes_on_the_results": {"notes": ["By Löwdin's projections, O1's p orbital along the axis of Vzz holds 1.71 electrons, and the two across it 1.60 each on average; O2's p orbital along the axis of Vzz holds 1.71 electrons, and the two across it 1.60 each on average; O3's p orbital along the axis of Vzz holds 1.69 electrons, and the two across it 1.62 each on average. These counts move charge from anions to cations, so they compare only between sites with like neighbours, and to about 0.03 electron. In our tests an imbalance of under 0.2 electron followed the gradient poorly.", "The remaining notes are on the crystal's structure and ground state.", "The crystal lies 5 meV per atom above another structure of this formula, one built by analogy with a form of CaRh₂O₄, in space group Pnma."]}, "run_times": {"this_property": ["r²SCAN single point with electric field gradients (28 atoms, 108 k-points): 15 s on 16 vCPUs (AMD EPYC).", "r²SCAN single point (28 atoms, 108 k-points): 17 s on 16 vCPUs (AMD EPYC).", "Together these used 8.5 vCPU-minutes."]}}